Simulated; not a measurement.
{"formula": "Ir4Ge5", "space_group": "P-4c2", "property": "point defect", "of": {"defect": "Ge vacancy", "site": ["Ge", "8j", 0.1961, 0.341, 0.4445]}, "method": {"name": "HSE06 supercell at one k-point, with the atoms held where r²SCAN left them after a search in PBEsol, and corrected for its size", "program": "VASP 6.6.1, with our DFT code for the band gap and the permittivities, and pydefect 0.10.1 for the correction", "known_error": "This sort of defect wasn't checked systematically, but donors' levels deeper than 0.1 eV were 0.3 eV from measured ones on average, and anion vacancies' 0.5 eV."}, "notes": ["The remaining notes are on the crystal's structure and ground state.", "In an intermetallic compound, boride, carbide or silicide of a transition metal, the gap in r²SCAN can be too wide as well as too narrow."], "caution": "Some of these results are doubtful; see the notes after them.", "structure": {"cell": {"a": 5.643, "c": 18.365}, "sites": [["Ir", "2a", 0, 0, 0.25], ["Ir", "2c", 0, 0, 0], ["Ir", "4h", 0.5, 0.5, 0.1361], ["Ir", "4i", 0, 0.5, 0.0557], ["Ir", "4i", 0, 0.5, 0.3237], ["Ge", "4e", 0.3222, 0.3222, 0.25], ["Ge", "8j", 0.1465, 0.2252, 0.6448], ["Ge", "8j", 0.1961, 0.341, 0.4445]], "relaxed_in": "r²SCAN", "starting_structure": "a calculated one from the Materials Project"}, "values": {"host_band_gap_eV": 0.43, "stable_charges": null, "transition_levels": [{"charges": "0/-1", "above_valence_band_eV": null, "below_conduction_band_eV": null}, {"charges": "-1/-2", "above_valence_band_eV": null, "below_conduction_band_eV": null}, {"charges": "-2/-3", "above_valence_band_eV": null, "below_conduction_band_eV": null}, {"charges": "-3/-4", "above_valence_band_eV": null, "below_conduction_band_eV": null}]}, "ground_state": {"method": "r²SCAN", "program": "our DFT code", "energy_above_hull_meV_per_atom": 0, "magnetic_order": "none"}, "notes_on_the_results": {"notes": ["The perfect crystal gains by a distortion that a defect or a carrier set off in another calculation, so it is probably unstable at 0 K, and these numbers are for the undistorted form.", "Charges from +2 to −4 were calculated, in a supercell of 144 atoms whose images lie 11.3 Å apart. There, at one mean-value k-point, away from Γ, VASP relaxed 13 defect structures with PBEsol, and then, with r²SCAN, the best at each charge that the defect held. A relaxation stops, often at its first step in the second functional, once it is predicted to gain under 4 meV more in the first or 8 meV in the second, and that gain is counted. One that runs out of steps may have up to 50 meV left. The size correction (after Kumagai and Oba) uses a static permittivity taken as 79 to over 200 by axis. In our DFT code's perturbation theory with r²SCAN a polar vibration is imaginary, at 36i cm⁻¹, perhaps only for want of k-points, and that vibration is taken as real and very soft. That functional gives this crystal a direct gap of only 0.33 eV, so the permittivity is a rough one, from a coarse k-mesh that avoids the points of high symmetry. Of three sites it is on the one that is lowest at a charge of 0, by 0.15 and 0.23 eV in PBEsol. Its other charges were started only there, and on another site its levels may differ.", "VASP then ran HSE06 on one of the defect's structures and on the perfect cell, with the atoms held. Those are the states that were stable in r²SCAN or might become so, and the hybrid hasn't tested any other charge. The valence-band top is the perfect cell's highest level, moved by r²SCAN's step from its k-point to the true top, and the gap of 0.4 eV is HSE06's by our DFT code. These values leave out spin–orbit coupling, which narrows the ground state's gap by 0.02 eV.", "As the Fermi level rises through the gap, the defect's charge seems to go from 0 to −1, then −2, then −3, then −4. (0/−1) isn't settled: at a charge of 0, a further hole may well be held like the one before it, but this method can't show by how much. (−1/−2) isn't settled: at a charge of −1, a further hole may well be held like the one before it, but this method can't show by how much. (−2/−3) isn't settled: at a charge of −2, a further hole may well be held like the one before it, but this method can't show by how much. (−3/−4) isn't settled: at a charge of −3, its hole might trap itself in so polar a crystal, and no distortion that would trap it was calculated. It isn't known whether the defect can turn positive.", "Counting from the valence-band top, the study from r²SCAN's energies, in the same gap, has (0/−1) not settled; (−1/−2) not settled; (−2/−3) not settled; (−3/−4) not settled. Not all of that study's levels are settled.", "At a charge of −4, its 5 nearest Ir (at first 2.44 to 2.64 Å away) move by up to 0.3 Å outwards and 0.1 Å inwards, and its nearest Ge (at first 2.85 Å away) moves about 0.15 Å inwards.", "The remaining notes are on the crystal's structure and ground state.", "Learned potentials relaxed some other structures of this formula and put them higher, and DFT didn't calculate them, so one may still be lower.", "The ground state's band edges weren't searched for again with spin–orbit coupling, so its gap with that may be too wide."]}, "run_times": {"this_property": ["Our DFT code, r²SCAN single point (36 atoms, 16 k-points): 34 s on 4 vCPUs (AMD EPYC).", "Our DFT code, HSE06 single point with band energies, 2 runs (36 atoms, 18 k-points): 4.2 min (bands at 2 k-points) and 5.1 min (bands at 3 k-points) on 32 vCPUs.", "Our DFT code, r²SCAN single point with band energies (36 atoms, 36 k-points, bands at 4 k-points): 79 s on 4 vCPUs (Intel Xeon).", "Our DFT code, r²SCAN DFPT permittivity and Born charges with their ground state (36 atoms, 16 k-points): 19 min on 16 vCPUs (AMD EPYC).", "Our DFT code, r²SCAN DFPT Γ-point phonons with their ground state (36 atoms, 16 k-points): 3.2 h on 16 vCPUs (AMD EPYC).", "pydefect, finite-size charge corrections, 11 runs: 3 to 5 s each on 4 vCPUs, summing to 40 s.", "Its runs, timed or not, include those on the perfect crystal, and the semilocal search for the defect's structures."]}}